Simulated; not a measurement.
{"formula": "C6H4Cl2MnN2", "space_group": "P2_1/c", "property": "band gap", "method": {"name": "HSE06, without phonons or spin–orbit coupling", "program": "dft", "known_error": "We have no test on such magnets, and in our tests on 44 magnetic insulators of 3d metals HSE06 missed the measured gap by 0.7 eV on average."}, "notes": ["Whether the gap is direct is judged in the zone of the magnetic cell, which is twice as large as the crystal's primitive cell and folds its bands.", "Excitations within a partly filled d shell can absorb light far below this gap.", "The remaining notes are on the crystal's structure and ground state.", "r²SCAN+rVV10 can choose the wrong magnetic order, or give one to a crystal that really has none."], "structure": {"cell": {"a": 3.621, "b": 14.496, "c": 16.369, "beta": 92.72}, "sites": [["Mn", "4e", 0.2423, 0.1132, 0.4773], ["C", "4e", 0.217, 0.2077, 0.8749], ["C", "4e", 0.2399, 0.0513, 0.8207], ["C", "4e", 0.2544, 0.1484, 0.8086], ["C", "4e", 0.2715, 0.1652, 0.2917], ["C", "4e", 0.3072, 0.1858, 0.7312], ["C", "4e", 0.3136, 0.2194, 0.223], ["N", "4e", 0.2272, 0.5276, 0.3306], ["N", "4e", 0.2278, 0.2008, 0.3663], ["H", "4e", 0.1796, 0.1813, 0.9359], ["H", "4e", 0.2745, 0.0907, 0.2874], ["H", "4e", 0.3407, 0.1409, 0.6792], ["H", "4e", 0.352, 0.187, 0.1645], ["Cl", "4e", 0.2434, 0.7029, 0.9586], ["Cl", "4e", 0.266, 0.5103, 0.0901]], "relaxed_in": "r²SCAN+rVV10", "starting_structure": "a measured one from the Crystallography Open Database"}, "values": {"band_gap_eV": 3.42, "gap_type": "direct", "least_direct_gap_eV": 3.42}, "ground_state": {"method": "r²SCAN+rVV10", "program": "dft", "energy_above_hull_meV_per_atom": 253, "band_gap_eV": 2.05, "magnetic_order": "antiferromagnetic"}, "notes_on_the_results": {"notes": ["The remaining notes are on the crystal's structure and ground state.", "The crystal's relaxation began in space group Pnma with 60 atoms in the primitive cell, and didn't keep that symmetry."]}, "run_times": {"this_property": ["HSE06 single point with band energies (120 atoms, 4 k-points, bands at 3 k-points, spin-polarised): 2.5 min on 32 vCPUs (AMD EPYC)."]}}